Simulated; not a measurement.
{"formula": "C10H12FeN6O2PdS4", "space_group": "P-1", "property": "Bader charges", "method": {"name": "r²SCAN+rVV10, with Bader's analysis of the density", "program": "our DFT code", "known_error": "In our tests on over 100 crystals, our DFT code's and VASP's mean charges of an element differed by 0.01 e in the median, and by about 0.3 e at most, in perchlorates, where our DFT code's match a calculation with all the electrons."}, "notes": ["Sites are numbered by element in the order of the structure's list, and are given only where an element's atoms differ by 0.05 e or more.", "A Bader charge is not an oxidation state: in a salt it's usually smaller, and in an alloy it also counts how the atoms share the space.", "Our own script averages the atoms' charges, and gives any maximum of the density on a bond between two like atoms of a non-metal or metalloid to those atoms.", "The remaining notes are on the crystal's structure and ground state.", "Without a U, the gap in r²SCAN+rVV10 of a compound with moments on an open d shell can be several times too narrow.", "r²SCAN+rVV10 can choose the wrong magnetic order, or give one to a crystal that really has none."], "values": {"mean_charges_e": {"Fe": 1.66, "Pd": 0.37, "C": 0.54, "O": -1.2, "N": -1.36, "H": 0.16, "S": 0.3}, "charges_of_unlike_sites_e": {"C1": 0.56, "C2": 0.56, "C3": 0.55, "C4": 0.45, "C5": 0.57, "N1": -1.3, "N2": -1.39, "N3": -1.39, "H1": 0.12, "H2": 0.63, "H3": 0.1, "H4": 0.04, "H5": 0.05, "H6": 0.03}, "mean_basin_volumes_Å3": {"Fe": 8.7, "Pd": 20.3, "C": 9.9, "O": 14.9, "N": 17.2, "H": 5.8, "S": 25.9}}, "structure": {"cell": {"a": 7.306, "b": 7.803, "c": 8.214, "alpha": 90.89, "beta": 92.73, "gamma": 69.87}, "sites": [["Fe", "1a", 0, 0, 0], ["Pd", "1h", 0.5, 0.5, 0.5], ["C", "2i", 0.0147, 0.4263, 0.3509], ["C", "2i", 0.0167, 0.3245, 0.4888], ["C", "2i", 0.2853, 0.8932, 0.3241], ["C", "2i", 0.3004, 0.1841, 0.9176], ["C", "2i", 0.3597, 0.6885, 0.8396], ["O", "2i", 0.0967, 0.2095, 0.921], ["N", "2i", 0.0023, 0.3982, 0.6373], ["N", "2i", 0.1868, 0.9537, 0.2075], ["N", "2i", 0.2233, 0.8064, 0.884], ["H", "2i", 0.0267, 0.366, 0.2301], ["H", "2i", 0.0362, 0.2739, 0.8173], ["H", "2i", 0.0296, 0.1822, 0.4793], ["H", "2i", 0.3191, 0.314, 0.8929], ["H", "2i", 0.3664, 0.1345, 0.0369], ["H", "2i", 0.3701, 0.0851, 0.824], ["S", "2i", 0.4175, 0.8179, 0.4919], ["S", "2i", 0.4465, 0.4784, 0.2166]], "relaxed_in": "r²SCAN+rVV10", "starting_structure": "a measured one from the Crystallography Open Database"}, "ground_state": {"method": "r²SCAN+rVV10", "program": "our DFT code", "energy_above_hull_meV_per_atom": 281, "magnetic_order": "antiferromagnetic"}, "notes_on_the_results": {"notes": ["The remaining notes are on the crystal's structure and ground state.", "Its volume ends 5% smaller than in the measured structure from which it began. The calculation leaves out thermal and zero-point expansion."]}, "run_times": {"this_property": ["Our DFT code, r²SCAN+rVV10 single point with Bader charges (72 atoms, 60 k-points, spin-polarised): 2.7 min on 16 vCPUs (AMD EPYC)."]}}